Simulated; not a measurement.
{"formula": "Zr6ON", "space_group": "P-31c", "property": "electric field gradients and quadrupole couplings", "method": {"name": "r²SCAN", "program": "dft", "known_error": "In our tests on 74 crystals, 83 quadrupole couplings of various elements lay typically 10% from the measured ones, and within 25% four times in five, though small ones can be far off."}, "notes": ["The gradients are for atoms at rest. Vzz is the tensor's principal value of largest size. A coupling is the size of eQVzz/h, for the isotope's tabulated quadrupole moment Q (Stone, IAEA, INDC(NDS)-0833, 2021)."], "caution": "Some of these results are doubtful; see the notes after them.", "values": {"sites": {"Zr": {"Vzz_1e21_V_per_m2": -6.69, "asymmetry": 0.28, "isotope": "91Zr", "quadrupole_coupling_size_MHz": 28.5, "highest_NQR_line_MHz": 8.41}, "O": {"Vzz_1e21_V_per_m2": -0.16, "asymmetry": 0.0, "isotope": "17O", "quadrupole_coupling_size_MHz": 0.1, "highest_NQR_line_MHz": 0.03}, "N": {"Vzz_1e21_V_per_m2": -0.3, "asymmetry": 0.0, "Vzz_axis": "along c", "isotope": "14N", "quadrupole_coupling_size_MHz": 0.146, "highest_NQR_line_MHz": 0.11}}}, "structure": {"cell": {"a": 5.66, "c": 10.459}, "sites": [["Zr", "12i", 0.0108, 0.3311, 0.1232], ["O", "2c", "1/3", "2/3", 0.25], ["N", "2b", 0, 0, 0]], "relaxed_in": "r²SCAN", "starting_structure": "a calculated one from the Alexandria database"}, "ground_state": {"method": "r²SCAN", "program": "dft", "energy_above_hull_meV_per_atom": 0, "magnetic_order": "none"}, "notes_on_the_results": {"notes": ["By Löwdin's projections, N's p orbital along the axis of Vzz holds 1.41 electrons, and the two across it 1.40 each on average. These counts move charge from anions to cations, so they compare only between sites with like neighbours, and to about 0.03 electron. In our tests an imbalance of under 0.2 electron followed the gradient poorly.", "At Zr and O, a coarser mesh of k-points may change the gradient by up to a quarter, or by 0.04 × 10²¹ V/m² where it is small."]}, "run_times": {"this_property": ["r²SCAN single point with electric field gradients, 2 runs (16 atoms): 8 s (405 k-points) and 12 s (726 k-points) on 16 vCPUs (AMD EPYC).", "r²SCAN single point (16 atoms, 405 k-points): 11 s on 16 vCPUs (AMD EPYC).", "Together these used 8.3 vCPU-minutes."]}}